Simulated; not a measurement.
{"formula": "NdB6", "space_group": "Pm-3m", "property": "relaxed structure and ground state", "method": {"name": "LDA", "program": "our DFT code", "in_general": "The crystal is relaxed with density functional theory in our DFT code, a plane-wave PAW code, using LDA, the local density approximation, with spin. DFT starts from a learned potential's guess (PET-MAD or PET-OMat) where that lies near the starting structure, and from the starting structure too where the guess goes far. A few collinear magnetic orders are tried wherever a moment survives, and the relaxation keeps the starting symmetry unless such an order lowers it. All this is at 0 K, for perfectly ordered crystals, without zero-point energy, spin–orbit coupling, a Hubbard U or long-range dispersion forces.", "caveats": ["Holding 4f in the core can leave false steps in formation energy against La and Lu, which keep it in the valence. We haven't measured them in LDA. A frozen 4f shell overstates the lanthanides' contraction. In our r²SCAN tests against measured cells, insulators' volumes were typically 2% too large with Pr or Nd and 1 to 2% too small with Dy to Tm, against 0.5% too large with Y, La or Lu.", "Its PAW files were made for PBE, and in tests two programs' LDA formation energies typically differed by 0.01 eV per atom, and by 0.02 in oxides.", "Our PAW files hold the 4f electrons of Nd in the core, as those of a trivalent ion, so its 4f moments and levels are left out unless a method treats that shell by name."]}, "notes": ["Nd is calculated as trivalent, with its 4f electrons held in the core, so their moment and levels are left out. Its PAW file is pslibrary's, regenerated by Quantum ESPRESSO 7.5's atomic code with an added f projector that was set by agreement with VASP.", "Holding 4f in the core can leave false steps in formation energy against La and Lu, which keep it in the valence. We haven't measured them in LDA. A frozen 4f shell overstates the lanthanides' contraction. In our r²SCAN tests against measured cells, insulators' volumes were typically 2% too large with Pr or Nd and 1 to 2% too small with Dy to Tm, against 0.5% too large with Y, La or Lu."], "structure": {"cell": {"a": 4.077}, "sites": [["Nd", "1a", 0, 0, 0], ["B", "6f", 0.1998, 0.5, 0.5]], "relaxed_in": "LDA", "starting_structure": "a measured one from the Crystallography Open Database", "before_relaxation": {"space_group": "Pm-3m", "cell": {"a": 4.128}, "sites": [["Nd", "1a", 0, 0, 0], ["B", "6f", 0.207, 0.5, 0.5]]}}, "values": {"volume_Å3_per_atom": 9.68, "density_g_per_cm3": 5.12, "formation_energy_eV_per_atom": -0.477, "band_gap_eV": 0.0, "magnetic_order_without_4f_moments": "none"}, "measured": ["Measured at an unlisted temperature: a = 4.128 Å (Blum and Bertaut, Acta Crystallographica 7, 81, 1954; COD 2311004). The relaxed volume is 3.7% smaller. In the measured cell, the relaxed fractional coordinates put every atom within 0.03 Å of its measured place."], "notes_on_the_results": {"notes": ["Relaxed NdB₆: space group Pm-3m, 7 atoms in the primitive cell, 9.68 Å³ per atom, 5.12 g/cm³", "Neighbours: Nd has 24 B at 3.00 Å. B has 5 B (1 at 1.63 and 4 at 1.73 Å) and 4 Nd at 3.00 Å.", "Formation energy: −0.477 eV per atom, from double hcp Nd (space group P6_3/mmc) and α-rhombohedral B (space group R-3m).", "Magnetism: no moments survive from a start with parallel spins. Nd's 4f moment is left out, since its 4f electrons are held in the core.", "Band gap (LDA): none, so it is a metal. The density of states at the Fermi level, averaged over about 0.1 eV, is 0.11 per eV per atom."]}, "run_times": {"this_calculation": ["Our DFT code, LDA single point, 4 runs (7 atoms): from 1 s (128 k-points, spin-polarised) to 2 s (500 k-points, light settings) on 4 vCPUs (AMD EPYC), summing to 7 s.", "Our DFT code, LDA relaxation (7 atoms, 9×9×9 k-mesh, 6 steps): 5 s on 4 vCPUs (AMD EPYC).", "Our DFT code, LDA single point with band energies (7 atoms, 686 k-points, bands at 140 k-points): 2 s on 4 vCPUs (AMD EPYC).", "Together these used 56 vCPU-seconds."]}}